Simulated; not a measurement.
{"formula": "Ge7Si25", "space_group": "P1", "property": "point defect", "of": {"defect": "B on Ge's site", "site": ["Ge", "1a", 0.8729, 0.3722, 0.751]}, "method": {"name": "r²SCAN supercell at one k-point, searched from several starting structures in PBEsol, corrected for its size, and set against HSE06's band edges", "program": "VASP 6.6.1, with our DFT code for the band edges and the permittivity, and pydefect 0.10.1 for the correction", "known_error": "Twenty-four acceptors' levels were 0.26 eV from measured ones on average, and mostly too deep; formation energies were 0.5 eV off for Schottky and Frenkel pairs, nearly all in halides, and a like calculation of neutral oxygen vacancies was 0.8 eV off."}, "notes": ["Only the nearest neighbours are listed, so longer bonds may be left out."], "values": {"host_band_gap_eV": 1.06, "stable_charges": [0, -1], "transition_levels": [{"charges": "0/-1", "above_valence_band_eV": 0.03, "below_conduction_band_eV": 1.03, "kind": "shallow acceptor"}], "formation_energy_with_fermi_level_at_valence_band_top_eV": {"0": 1.13, "-1": 1.16}, "formation_energy_with_fermi_level_in_mid_gap_eV": 0.62, "growth_for_these_energies": {"favours_the_defect": "most", "chemical_potentials_from_elements_at_0_K_eV": {"B": -0.06, "Ge": 0.0}, "in_equilibrium_with": ["the phases into which the crystal would decompose, in its place", "elemental Si", "solid SiB₃ from the Materials Project"]}}, "structure": {"cell": {"a": 6.721, "b": 6.722, "c": 15.523, "alpha": 90, "beta": 90, "gamma": 70.53}, "sites": [["Ge", "1a", 0, 0, 0], ["Ge", "1a", 0.0003, 0.5004, 0.1248], ["Ge", "1a", 0.3725, 0.873, 0.7513], ["Ge", "1a", 0.3789, 0.8723, 0.2521], ["Ge", "1a", 0.8712, 0.3775, 0.2544], ["Ge", "1a", 0.8729, 0.3722, 0.751], ["Ge", "1a", 0.9951, 0.9949, 0.2534], ["Si", "1a", -0.0001, 0.4999, 0.3804], ["Si", "1a", -0.0005, 0.4994, 0.625], ["Si", "1a", -0.0003, 0.4998, 0.8767], ["Si", "1a", 0.3733, 0.3736, 0.3782], ["Si", "1a", 0.373, 0.3732, 0.6259], ["Si", "1a", 0.3732, 0.3735, 0.8771], ["Si", "1a", 0.3729, 0.8734, 0.5022], ["Si", "1a", 0.3786, 0.8727, 0.0012], ["Si", "1a", 0.3792, 0.3729, 0.1258], ["Si", "1a", 0.4953, 0.4953, 0.2525], ["Si", "1a", 0.4949, 0.4948, 0.7514], ["Si", "1a", 0.5003, 0.0002, 0.1249], ["Si", "1a", 0.4998, -0.0002, 0.3795], ["Si", "1a", 0.4995, -0.0004, 0.625], ["Si", "1a", 0.4999, -0.0003, 0.8775], ["Si", "1a", 0.5, 0.4998, 0.0009], ["Si", "1a", 0.4995, 0.4995, 0.5021], ["Si", "1a", 0.8705, 0.8768, 0.1257], ["Si", "1a", 0.8716, 0.3773, 0.9991], ["Si", "1a", 0.8722, 0.8719, 0.3808], ["Si", "1a", 0.8722, 0.8718, 0.8747], ["Si", "1a", 0.8733, 0.3726, 0.5026], ["Si", "1a", 0.8728, 0.8726, 0.6259], ["Si", "1a", 0.9948, 0.9947, 0.7506], ["Si", "1a", 0.9995, 0.9994, 0.503]], "relaxed_in": "r²SCAN", "starting_structure": "a calculated one from the Open Quantum Materials Database"}, "ground_state": {"method": "r²SCAN", "program": "our DFT code", "energy_above_hull_meV_per_atom": 6, "magnetic_order": "none"}, "notes_on_the_results": {"notes": ["Charges from +1 to −1 were calculated, in a supercell of 96 atoms whose images lie 11.0 Å apart. There, at one mean-value k-point, away from Γ, VASP relaxed eight defect structures with PBEsol, and then, with r²SCAN, the best at each charge that the defect held. A relaxation stops, often at its first step in the second functional, once it is predicted to gain under 4 meV more in the first or 8 meV in the second, and that gain is counted. One that runs out of steps may have up to 50 meV left. The size correction (after Kumagai and Oba) uses a static permittivity of 12.3. Of three sites it is on the one that is lowest at a charge of −1, by 0.05 and 0.08 eV in PBEsol. Its other charges were started only there, and on another site its levels may differ. Of the seven sites that Ge has, only three were calculated.", "Aligned by the mean electrostatic potential, HSE06's valence-band top lies 0.23 eV below r²SCAN's, and its conduction-band bottom 0.11 eV above r²SCAN's, whose gap is 0.72 eV with the supercell's settings. Unless it is said below, a deep level stays put while those edges move, so its depth changes by that edge's shift.", "The level (0/−1) is shallow: no deeper state of its hole was found by a search that began in PBEsol, and a hydrogen-like model with a calculated band mass of 0.32 free-electron masses binds it by roughly 0.029 eV.", "At a charge of −1, it has 4 Si at 2.08 Å, where Ge had 4 Si at 2.40 Å.", "These energies put the crystal 6 meV per atom above its competing phases of other formulas, which is within the functional's error, so it is taken as level with them, which narrows the chemical potentials' range or fixes them.", "The remaining notes are on the crystal's structure and ground state.", "At its size, the gap in r²SCAN is typically 20 to 40% too narrow, by our tests, and can be under half the real one."]}, "run_times": {"this_property": ["Our DFT code, r²SCAN single point (32 atoms, 18 k-points): 12 s on 16 vCPUs (AMD EPYC).", "Our DFT code, HSE06 single point with band energies (32 atoms, 18 k-points, bands at 4 k-points): 5.1 min on 32 vCPUs (AMD EPYC).", "Our DFT code, r²SCAN single point with band energies (32 atoms, 40 k-points, bands at 4 k-points): 24 s on 16 vCPUs (AMD EPYC).", "Our DFT code, r²SCAN DFPT Γ-point phonons, permittivity and Born charges with their ground state (32 atoms, 32 k-points, 147-point k-mesh for the density and further k-points of its own for the field's response): 22 min on 16 vCPUs (AMD EPYC).", "pydefect, finite-size charge corrections, 7 runs: 3 s each on 4 vCPUs (AMD EPYC), summing to 21 s.", "Its runs, timed or not, include those on the perfect crystal, and any on an element, but not those behind its hull of competing phases."]}}